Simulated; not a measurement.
{"formula": "La2Pd5", "space_group": "Cccm", "property": "plasma frequency and Fermi velocity", "method": {"name": "r²SCAN", "program": "The DFT code and BoltzTraP2 26.3.1", "known_error": "In our tests on 28 metals, its plasma frequencies missed the measured ones by 13% in the median and were mostly too high, most of all in the magnets Fe and FeSn, at 1.7 and 2.6 times the measured."}, "notes": ["BoltzTraP2 interpolated the bands from 888 irreducible k-points. The sums over the Fermi surface are at 300 K, without spin–orbit coupling. The plasma frequency is Drude's, unscreened. All electrons are taken to have one mean free path λ, which isn't calculated. Correlations that make electrons heavier are left out."], "values": {"plasma_frequency_eV": 2.63, "rms_fermi_velocity_1e5_m_per_s": 4.09, "resistivity_times_mean_free_path_1e-16_ohm_m2": 31.7, "lowest_plasma_frequency_eV": 1.96, "highest_plasma_frequency_eV": 3.2, "resistivity_times_mean_free_path_along_best_axis_1e-16_ohm_m2": 21.0, "resistivity_times_mean_free_path_along_worst_axis_1e-16_ohm_m2": 57.5}, "structure": {"cell": {"a": 7.532, "b": 12.676, "c": 5.877}, "sites": [["La", "8l", 0.2051, 0.3968, 0], ["Pd", "4a", 0, 0, 0.25], ["Pd", "8h", 0, 0.2336, 0.25], ["Pd", "8l", 0.2344, 0.633, 0]], "relaxed_in": "r²SCAN", "starting_structure": "a calculated one from the Alexandria database"}, "ground_state": {"method": "r²SCAN", "program": "dft", "energy_above_hull_meV_per_atom": 77, "magnetic_order": "none"}, "notes_on_the_results": {"notes": ["The plasma frequency is 3.20 eV along a, 2.59 along c and 1.96 along b, with a root mean square of 2.63. On their own k-mesh, these sums have 0.32 states per eV and atom at the Fermi level.", "The resistivity times λ is 21.0 × 10⁻¹⁶ Ω m² along a, 33.5 along c and 57.5 along b, with a harmonic mean of 31.7."]}, "run_times": {"this_property": ["r²SCAN single point with band energies, 8 runs (14 atoms, 160 k-points): from 18 s (bands at 58 k-points) to 72 s (bands at 320 k-points) on 16 vCPUs (Intel Xeon), summing to 6.7 min.", "BoltzTraP2, band interpolation and Boltzmann transport, 4 runs (14 atoms, 7 bands): from 3 s (58 irreducible k-points) to 5 s (888 irreducible k-points) on 4 vCPUs (AMD EPYC), summing to 15 s.", "Together these used 1.8 vCPU-hours."]}}